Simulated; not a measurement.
{"formula": "ZnGa2O4", "space_group": "Fd-3m", "property": "point defect", "of": {"defect": "Li on Zn's site"}, "method": {"name": "HSE06 supercell at one k-point, with the atoms held where r²SCAN left them after a search in PBEsol, and corrected for its size", "program": "VASP 6.6.1, with our DFT code for the band gap and the permittivities, and pydefect 0.10.1 for the correction", "known_error": "Only two deep acceptors' levels were checked, which were 0.06 and 0.13 eV deeper than measured; it binds localised holes less deeply than our study in r²SCAN, by up to 2 eV in the widest gaps."}, "notes": ["Charges from +1 to −1 were calculated, in a supercell of 84 atoms whose images lie 10.2 Å apart. There, at one mean-value k-point, away from Γ, VASP relaxed seven defect structures with PBEsol, and then, with r²SCAN, the best at each charge that the defect held. A relaxation stops, often at its first step in the second functional, once it is predicted to gain under 4 meV more in the first or 8 meV in the second, and that gain is counted. One that runs out of steps may have up to 50 meV left. The size correction (after Kumagai and Oba) uses a static permittivity of 10.5.", "This Li has no valence electron left to give once the defect's charge is −1, so at +1 the further holes are on the host's atoms, some of which may have formed a new bond. Only the nearest neighbours are listed, so longer bonds may be left out.", "The remaining notes are on the crystal's structure and ground state.", "The gap in r²SCAN is typically 20 to 30% too narrow, by our tests."], "caution": "Some of these results are doubtful; see the notes after them.", "values": {"host_band_gap_eV": 4.4, "stable_charges": null, "transition_levels": [{"charges": "+1/-1", "above_valence_band_eV": null, "below_conduction_band_eV": null}]}, "structure": {"origin_choice": 2, "cell": {"a": 8.328}, "sites": [["Zn", "8a", 0.125, 0.125, 0.125], ["Ga", "16d", 0.5, 0.5, 0.5], ["O", "32e", 0.2616, 0.2616, 0.2616]], "relaxed_in": "r²SCAN", "starting_structure": "a calculated one from the Materials Project"}, "ground_state": {"method": "r²SCAN", "program": "our DFT code", "energy_above_hull_meV_per_atom": 0, "magnetic_order": "none"}, "notes_on_the_results": {"notes": ["VASP then ran HSE06 on three of the defect's structures and on the perfect cell, with the atoms held. Those are the states that were stable in r²SCAN or might become so, and the hybrid hasn't tested any other charge. The valence-band top is the perfect cell's highest level, moved by r²SCAN's step from its k-point to the true top, and the gap of 4.4 eV is HSE06's by our DFT code.", "As the Fermi level rises through the gap, the defect's charge seems to go from +1 to −1. (+1/−1) isn't settled: at a charge of 0, the study in r²SCAN, with self-interaction taken out, traps its hole, and the hybrid binds it less than that study does, and by under 0.6 eV if at all, on a structure from that study. Whatever that state's energy, the charges +1 and −1 cross 0.60 eV above the valence-band top and 3.80 eV below the conduction-band bottom, so the acceptor level is at least that deep. The charge of +1 may not be stable at all, since the state at a charge of 0 may lie lower.", "Counting from the valence-band top, the study from r²SCAN's energies, in the same gap, has (+1/0) unsettled at 0.07 eV; (0/−1) at 0.92 eV. That study's energy at a charge of 0 isn't plain r²SCAN's, whose self-interaction tends to spread a carrier. The trapped hole's energy is taken from its orbital, as calculated in the same structure without that carrier.", "At a charge of −1, it has 4 O at 1.98 Å, where Zn had 4 O at 1.97 Å. At a charge of +1, it has 4 O at 1.91 to 2.02 Å, where Zn had 4 O at 1.97 Å, and 2 O atoms have moved 0.8 Å off their sites.", "At a charge of +1, HSE06 leaves a force of 0.8 eV/Å, net of any in the perfect cell, on an atom, so that state might gain up to some tenths of an eV by relaxing. With self-interaction taken out, the study in r²SCAN traps a hole 0.92 eV from the valence-band top, at a charge of 0. Methods can differ by half an eV or more on such a carrier, even on one structure.", "These further numbers aren't settled. A state at a charge of 0 isn't counted, since a carrier is bound less than in r²SCAN with its self-interaction taken out. If it is counted, then by HSE06's own states, at +1, 0 and −1, the metastable (0/−1) lies 0.53 eV above the valence-band top.", "HSE06 often makes so wide a gap too narrow, by a few tenths of an eV or, in the widest, by over 2 eV, so levels may lie further from one edge or both than is given, and one just inside the true gap may be missed.", "The remaining notes are on the crystal's structure and ground state.", "Learned potentials relaxed some other structures of this formula and put them higher, and DFT didn't calculate them, so one may still be lower."]}, "run_times": {"this_property": ["Our DFT code, r²SCAN single point (14 atoms, 4×4×4 k-mesh): 5 s on 4 vCPUs (Intel Xeon Platinum 8259CL).", "Our DFT code, HSE06 single point with band energies (14 atoms, 4×4×4 k-mesh, bands at 1 k-point): 22 s on 16 vCPUs (AMD EPYC).", "Our DFT code, r²SCAN single point with band energies (14 atoms, 5×5×5 k-mesh, bands at 4 k-points): 6 s on 4 vCPUs (AMD EPYC).", "Our DFT code, r²SCAN DFPT Γ-point phonons, permittivity and Born charges with their ground state (14 atoms, 4×4×4 k-mesh, 4×4×4 k-mesh for the density and further k-points of its own for the field's response): 13 s on 16 vCPUs (AMD EPYC).", "pydefect, finite-size charge corrections, 11 runs: 2 to 3 s each on 4 vCPUs, summing to 24 s.", "Its runs, timed or not, include those on the perfect crystal, and the semilocal search for the defect's structures."]}}